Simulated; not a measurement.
{"material": "amorphous La₀.₅Si₀.₅O₁.₅N₀.₁₇ on monolayer MoTe₂", "family": "amorphous insulators on monolayer channels", "design": {"channel": "MoTe2", "host": "Si", "guest": "La", "share": 0.5, "nitrogen": 0.1}, "what": "one periodic stack of amorphous La₀.₅Si₀.₅O₁.₅N₀.₁₇ and monolayer MoTe₂, with two interfaces", "formula": "La27Mo12H8N9O85Si27Te24", "method": "A stack is periodic, with one perfect trigonal prismatic sheet of 12 formula units between the two faces of a film of the insulator. The film was melted and quenched alone by the learned potential PET-MAD, with every mass set to 25 u, and four hydrogens on each face, which extra anions balance (two H₂O in an oxide). Restraints kept it within 21 Å, the anions apart, and each hydrogen on an anion near its face. That potential, with D3's dispersion, laid the sheet on the film and set the stack's height. Then r²SCAN+rVV10 relaxed its atoms for up to about eight steps at Γ, and r²SCAN at one other k-point lined up the sheet and the film's middle by the potentials at their atoms. The insulator's edges are medians over 6 cells of the glass alone, which PET-MAD quenched and r²SCAN relaxed. They are from PBE0 with 1/ε∞ of exact exchange, in one snapshot of PET-MAD's zero-point and 300 K vibrations. The sheet is cut from the 2H crystal, as r²SCAN+rVV10 relaxes that. Its edges are the free sheet's in HSE06, each moved as spin–orbit coupling moves r²SCAN's. The code is our DFT code, but for the crystal, the spin–orbit shifts and the glass's ε∞, which are VASP's.", "check_against_measurements": {"summary": "This method failed its check, against 20 barriers for holes by photoemission on MoS₂ and WS₂ of one or more layers. A change of insulator was 1.31 eV off (root mean square), where 0.5 was allowed and predicting no change gives 1.28. The values were 1.0 eV off, and the worst, one each of TiO₂ and ZnO, 2.5 eV. Three changes of channel on silica were 0.95 eV off, against 0.57. Six conduction edges by internal photoemission were from 0.4 eV too low to 1.4 eV too high. These figures are from before hydrogen was tethered to the anions in the melt. The channel's gap, which the barrier for electrons subtracts, is unchecked, as are the density, the permittivity and the bonds.", "properties": {}}, "caveats": ["The barriers rest on the dipoles of the film's faces, which the potential and the assumed amount of hydrogen set, and the standard errors leave that out. The potential feels no long-range field, and nothing keeps a film unpolarised. So a stack's barriers are for the film's middle, between faces whose own can differ by 2 eV. An insulator that is grown on a sheet may meet it quite differently, and its screening of the sheet's gap isn't included.", "A stack has a gap if r²SCAN gives it over 0.3 eV at its one k-point. The others are averaged in, and the mean is unsound if they are the majority.", "By our own rule, a cell is partly crystallised if its cations' strongest Bragg peak is over half a perfect crystal's. Glassy ones have 0.15 to 0.4 of it, and some lie between.", "The hybrid's gaps of these glasses can miss those of real films by about 2 eV either way. Silica's is 9.9 eV against a measured 8.9 (Afanas'ev and Stesmans, 2000).", "The quick quench leaves defects in some films, such as molecules of water, or silicon with under four anions."], "against_photoemission": "This very pair wasn't compared. In the check's SiO₂ on multilayer MoTe₂, the insulator's conduction edge over the channel's valence edge is 0.28 eV below one group's measured value. Nitrogen moves the valence edge, and this design may miss by another amount.", "this_stack": {"electron_barrier_ev": 2.882, "hole_barrier_ev": 1.47, "r2scan_gap_at_one_k_point_ev": 1.3}, "mean_of_all_stacks": {"electron_barrier_ev": 2.622, "hole_barrier_ev": 1.726, "percent_with_a_gap": 100.0}, "partly_crystallised": false, "strongest_bragg_peak_of_the_cations": 0.182, "closest_pair_across_without_hydrogen": {"atoms": "Te–O", "angstrom": 3.06}, "hydrogens_on_no_anion": 0, "oxygens_with_two_or_more_hydrogens": 0, "silicons_with_under_four_anions": 0, "quench_ps": 15.0, "structure_from_learned_potential": {"lattice_angstrom": [[12.271, 0.0, 0.0], [-6.135, 10.627, 0.0], [0.0, 0.0, 25.757]], "sites_fractional": [["Mo", 0.1563, 0.6858, 0.0609], ["Te", 0.8245, 0.351, 0.9901], ["Te", 0.8223, 0.3493, 0.1262], ["Mo", 0.3249, 0.0177, 0.0596], ["Te", 0.9912, 0.6854, 0.9901], ["Te", 0.99, 0.6853, 0.1309], ["Mo", 0.152, 0.1785, 0.06], ["Te", 0.8249, 0.8497, 0.9904], ["Te", 0.8243, 0.8507, 0.1307], ["Mo", 0.3242, 0.5244, 0.0599], ["Te", 0.9895, 0.1822, 0.9897], ["Te", 0.9894, 0.1828, 0.13], ["Mo", 0.4911, 0.8498, 0.0602], ["Te", 0.1559, 0.5203, 0.9909], ["Te", 0.1552, 0.5183, 0.1297], ["Mo", 0.4964, 0.3503, 0.0608], ["Te", 0.1569, 0.0158, 0.9898], ["Te", 0.1581, 0.0167, 0.13], ["Mo", 0.6582, 0.6836, 0.0614], ["Te", 0.3234, 0.3488, 0.9945], ["Te", 0.3231, 0.3539, 0.126], ["Mo", 0.8238, 0.0163, 0.0601], ["Te", 0.4945, 0.6849, 0.9905], ["Te", 0.4907, 0.6847, 0.131], ["Mo", 0.6551, 0.1802, 0.0588], ["Te", 0.3239, 0.8499, 0.9904], ["Te", 0.3249, 0.8512, 0.1301], ["Mo", 0.8256, 0.5208, 0.0603], ["Te", 0.4908, 0.1837, 0.9889], ["Te", 0.4925, 0.181, 0.1294], ["Mo", 0.9908, 0.8508, 0.0605], ["Te", 0.6594, 0.5181, 0.9912], ["Te", 0.6591, 0.5175, 0.1313], ["Mo", 0.9923, 0.3501, 0.0593], ["Te", 0.6575, 0.0153, 0.9895], ["Te", 0.6574, 0.0161, 0.1296], ["O", 0.8537, 0.7506, 0.3907], ["O", 0.485, 0.7366, 0.3735], ["O", 0.5527, 0.7928, 0.2554], ["La", 0.6597, 0.5403, 0.4178], ["La", 0.8471, 0.4083, 0.3807], ["O", 0.9982, 0.3981, 0.448], ["N", 0.3369, 0.6637, 0.6172], ["O", 0.6834, 0.4886, 0.644], ["La", 0.4339, 0.3758, 0.6978], ["O", 0.491, 0.6121, 0.8115], ["O", 0.8877, 0.7133, 0.669], ["Si", 0.3175, 0.3519, 0.3585], ["Si", 0.7345, 0.0094, 0.7822], ["Si", 0.9275, 0.8421, 0.7045], ["O", 0.988, 0.4087, 0.7791], ["O", 0.1894, 0.0361, 0.8187], ["O", 0.9407, 0.8565, 0.5056], ["Si", 0.4963, 0.1207, 0.6969], ["O", 0.2564, 0.4588, 0.7883], ["La", 0.3066, 0.6149, 0.4305], ["Si", 0.5655, 0.4136, 0.3115], ["O", 0.7491, 0.2053, 0.519], ["O", 0.5474, 0.4786, 0.5107], ["La", 0.0721, 0.3069, 0.7323], ["La", 0.3218, 0.0671, 0.3535], ["O", 0.4655, 0.9702, 0.8429], ["La", 0.7863, 0.3745, 0.7924], ["O", 0.2295, 0.3082, 0.6661], ["O", 0.5489, 0.0394, 0.6678], ["O", 0.1309, 0.2166, 0.5712], ["Si", 0.848, 0.025, 0.6768], ["O", 0.4382, 0.57, 0.7117], ["La", 0.6889, 0.0801, 0.5985], ["Si", 0.0132, 0.6045, 0.5743], ["N", 0.5788, 0.2782, 0.6994], ["O", 0.7709, 0.9649, 0.8349], ["O", 0.47, 0.0673, 0.7575], ["Si", 0.2181, 0.336, 0.6062], ["La", 0.2498, 0.9116, 0.7825], ["O", 0.8572, 0.8381, 0.2964], ["O", 0.3651, 0.4152, 0.5836], ["Si", 0.2586, 0.8443, 0.5432], ["Si", 0.4243, 0.4826, 0.5274], ["O", 0.0823, 0.5934, 0.625], ["O", 0.8487, 0.036, 0.5459], ["O", 0.5192, 0.4547, 0.257], ["O", 0.5534, 0.8459, 0.573], ["Si", 0.7912, 0.6287, 0.6226], ["O", 0.6757, 0.3422, 0.4393], ["N", 0.2404, 0.5045, 0.2631], ["N", 0.2446, 0.9505, 0.5082], ["O", 0.631, 0.1237, 0.2467], ["N", 0.2459, 0.4411, 0.3654], ["O", 0.9275, 0.5286, 0.8655], ["O", 0.3649, 0.7078, 0.7679], ["La", 0.4866, 0.8122, 0.6865], ["Si", 0.3832, 0.5842, 0.7669], ["O", 0.1973, 0.624, 0.3458], ["Si", 0.8623, 0.8686, 0.3577], ["O", 0.8766, 0.5878, 0.5852], ["O", 0.1326, 0.9181, 0.6282], ["O", 0.9021, 0.5591, 0.4632], ["Si", 0.1329, 0.7169, 0.3371], ["O", 0.1376, 0.3683, 0.8919], ["O", 0.8358, 0.4319, 0.6981], ["Si", 0.5985, 0.1843, 0.2974], ["O", 0.2718, 0.2471, 0.4067], ["O", 0.6043, 0.9086, 0.448], ["O", 0.5329, 0.0687, 0.3406], ["O", 0.872, 0.5937, 0.7796], ["N", 0.5882, 0.4563, 0.8571], ["O", 0.6988, 0.1221, 0.7939], ["O", 0.8064, 0.1802, 0.3977], ["La", 0.7294, 0.8272, 0.5272], ["O", 0.0517, 0.8668, 0.7366], ["O", 0.7196, 0.2993, 0.6123], ["O", 0.1042, 0.7024, 0.808], ["O", 0.1126, 0.7441, 0.278], ["O", 0.3519, 0.0682, 0.674], ["Si", 0.2327, 0.2572, 0.4663], ["O", 0.1056, 0.7358, 0.5464], ["O", 0.2037, 0.8445, 0.3724], ["O", 0.9815, 0.0007, 0.3751], ["O", 0.1428, 0.6433, 0.4558], ["O", 0.9898, 0.6323, 0.3603], ["O", 0.3333, 0.2552, 0.764], ["La", 0.9881, 0.1946, 0.3797], ["O", 0.4895, 0.1642, 0.5264], ["La", 0.6409, 0.9596, 0.2987], ["O", 0.1613, 0.5183, 0.6952], ["O", 0.9963, 0.4901, 0.5368], ["O", 0.1501, 0.423, 0.6004], ["O", 0.8734, 0.1075, 0.2864], ["O", 0.9289, 0.5034, 0.242], ["La", 0.6214, 0.1131, 0.4422], ["Si", 0.4144, 0.728, 0.5626], ["La", 0.9494, 0.9354, 0.8156], ["O", 0.9011, 0.1596, 0.6479], ["Si", 0.9575, 0.6537, 0.8319], ["Si", 0.6106, 0.8079, 0.4103], ["N", 0.5082, 0.2533, 0.298], ["O", 0.3316, 0.6383, 0.8824], ["O", 0.5934, 0.2323, 0.8342], ["La", 0.0293, 0.6204, 0.7167], ["La", 0.9638, 0.2471, 0.5299], ["Si", 0.2274, 0.1834, 0.8091], ["O", 0.4065, 0.0996, 0.4337], ["La", 0.0692, 0.9991, 0.5639], ["O", 0.9387, 0.9606, 0.6669], ["O", 0.6039, 0.8946, 0.762], ["O", 0.2755, 0.2546, 0.8636], ["O", 0.9504, 0.7682, 0.8575], ["O", 0.0161, 0.3813, 0.323], ["O", 0.627, 0.7081, 0.4454], ["O", 0.7455, 0.2855, 0.3113], ["Si", 0.1681, 0.4826, 0.3208], ["O", 0.7063, 0.9314, 0.6582], ["Si", 0.3598, 0.0975, 0.4931], ["La", 0.5075, 0.8015, 0.8465], ["O", 0.2794, 0.1757, 0.4998], ["O", 0.731, 0.8783, 0.3694], ["O", 0.0845, 0.2085, 0.4661], ["La", 0.369, 0.4601, 0.8751], ["N", 0.7149, 0.5005, 0.3325], ["La", 0.4596, 0.6053, 0.2888], ["O", 0.2637, 0.2513, 0.3102], ["La", 0.6766, 0.3577, 0.5298], ["O", 0.7354, 0.6985, 0.5908], ["La", 0.1301, 0.5304, 0.8482], ["Si", 0.7082, 0.3692, 0.6638], ["La", 0.3543, 0.2376, 0.2363], ["La", 0.8814, 0.6616, 0.2863], ["O", 0.8517, 0.0663, 0.7399], ["O", 0.3098, 0.4082, 0.4834], ["O", 0.2449, 0.8268, 0.6958], ["O", 0.0915, 0.1686, 0.7915], ["Si", 0.5556, 0.098, 0.8116], ["O", 0.3369, 0.7736, 0.5225], ["Si", 0.195, 0.5536, 0.6352], ["Si", 0.2573, 0.9252, 0.6503], ["La", 0.8765, 0.2928, 0.2477], ["O", 0.323, 0.896, 0.6001], ["Si", 0.0122, 0.5236, 0.4737], ["O", 0.8263, 0.826, 0.7473], ["O", 0.2721, 0.0282, 0.2618], ["N", 0.4768, 0.4414, 0.3582], ["O", 0.4309, 0.6223, 0.5252], ["La", 0.0334, 0.7871, 0.4456], ["H", 0.2207, 0.547, 0.2337], ["H", 0.9045, 0.052, 0.2759], ["H", 0.0165, 0.5703, 0.2423], ["H", 0.2204, 0.938, 0.2559], ["H", 0.5625, 0.3663, 0.846], ["H", 0.1132, 0.2843, 0.8801], ["H", 0.6189, 0.516, 0.8264], ["H", 0.6617, 0.4848, 0.8819]]}, "structure_after_r2scan": {"lattice_angstrom": [[12.271, 0.0, 0.0], [-6.135, 10.627, 0.0], [0.0, 0.0, 25.757]], "sites_fractional": [["Mo", 0.1445, 0.6893, 0.0587], ["Te", 0.8248, 0.3673, 0.9927], ["Te", 0.8237, 0.3642, 0.1197], ["Mo", 0.3262, 0.0498, 0.0572], ["Te", 0.9928, 0.7018, 0.9851], ["Te", 0.9926, 0.7032, 0.1312], ["Mo", 0.1434, 0.1864, 0.0569], ["Te", 0.8247, 0.8661, 0.9939], ["Te", 0.8266, 0.8683, 0.1232], ["Mo", 0.3258, 0.5508, 0.0576], ["Te", 0.9904, 0.1999, 0.9843], ["Te", 0.9918, 0.2009, 0.1298], ["Mo", 0.5058, 0.867, 0.058], ["Te", 0.1581, 0.5373, 0.9859], ["Te", 0.1578, 0.5355, 0.1299], ["Mo", 0.5112, 0.3675, 0.059], ["Te", 0.1583, 0.0342, 0.984], ["Te", 0.1593, 0.0354, 0.1295], ["Mo", 0.6458, 0.6864, 0.0602], ["Te", 0.3288, 0.3682, 0.9962], ["Te", 0.3262, 0.3692, 0.1201], ["Mo", 0.8248, 0.047, 0.0578], ["Te", 0.4962, 0.7012, 0.9863], ["Te", 0.4906, 0.7006, 0.1315], ["Mo", 0.6429, 0.1831, 0.0569], ["Te", 0.3252, 0.8681, 0.9932], ["Te", 0.3258, 0.8692, 0.1225], ["Mo", 0.8275, 0.5499, 0.0585], ["Te", 0.4928, 0.2016, 0.9841], ["Te", 0.494, 0.1977, 0.1303], ["Mo", 0.0066, 0.8685, 0.0579], ["Te", 0.6613, 0.5365, 0.987], ["Te", 0.6623, 0.5345, 0.1325], ["Mo", 0.0066, 0.3671, 0.0569], ["Te", 0.6588, 0.0323, 0.9844], ["Te", 0.6587, 0.0318, 0.1303], ["O", 0.8544, 0.7477, 0.3891], ["O", 0.4764, 0.7278, 0.3799], ["O", 0.5503, 0.7946, 0.2603], ["La", 0.6556, 0.534, 0.4184], ["La", 0.8411, 0.4019, 0.3806], ["O", 0.9919, 0.3877, 0.4483], ["N", 0.3337, 0.659, 0.6178], ["O", 0.683, 0.4834, 0.6465], ["La", 0.4388, 0.3767, 0.6998], ["O", 0.4967, 0.6062, 0.8078], ["O", 0.8895, 0.7079, 0.6696], ["Si", 0.3115, 0.346, 0.3605], ["Si", 0.7399, 0.0076, 0.7803], ["Si", 0.9302, 0.8389, 0.7037], ["O", 0.9946, 0.4089, 0.7808], ["O", 0.2013, 0.0362, 0.8168], ["O", 0.9359, 0.8475, 0.5066], ["Si", 0.4932, 0.1125, 0.6986], ["O", 0.2593, 0.4562, 0.7881], ["La", 0.298, 0.6025, 0.4339], ["Si", 0.559, 0.4123, 0.3109], ["O", 0.7461, 0.1984, 0.5194], ["O", 0.5475, 0.4742, 0.512], ["La", 0.0718, 0.3009, 0.7326], ["La", 0.3211, 0.0655, 0.3515], ["O", 0.4771, 0.9654, 0.8447], ["La", 0.7947, 0.3721, 0.7981], ["O", 0.2324, 0.3036, 0.6683], ["O", 0.5456, 0.0323, 0.6686], ["O", 0.1355, 0.2118, 0.573], ["Si", 0.8525, 0.0242, 0.6742], ["O", 0.4372, 0.5713, 0.7095], ["La", 0.6814, 0.0739, 0.598], ["Si", 0.009, 0.5964, 0.5751], ["N", 0.5697, 0.2698, 0.6979], ["O", 0.7768, 0.963, 0.833], ["O", 0.4756, 0.0658, 0.7602], ["Si", 0.2209, 0.3314, 0.6082], ["La", 0.2554, 0.9075, 0.7797], ["O", 0.8601, 0.8413, 0.2965], ["O", 0.3679, 0.4123, 0.5858], ["Si", 0.2549, 0.8379, 0.5435], ["Si", 0.4243, 0.478, 0.529], ["O", 0.0762, 0.5821, 0.6259], ["O", 0.8505, 0.03, 0.5475], ["O", 0.5107, 0.4563, 0.2576], ["O", 0.5491, 0.8401, 0.5745], ["Si", 0.7893, 0.6228, 0.6241], ["O", 0.6712, 0.3347, 0.4399], ["N", 0.2343, 0.493, 0.2636], ["N", 0.2397, 0.9415, 0.5069], ["O", 0.6301, 0.1267, 0.2443], ["N", 0.2369, 0.4323, 0.3669], ["O", 0.9383, 0.5304, 0.8689], ["O", 0.3665, 0.7051, 0.7698], ["La", 0.4924, 0.8023, 0.6843], ["Si", 0.3847, 0.5819, 0.7659], ["O", 0.1977, 0.6206, 0.3459], ["Si", 0.8586, 0.8664, 0.358], ["O", 0.8724, 0.5808, 0.5857], ["O", 0.1293, 0.9108, 0.6289], ["O", 0.8952, 0.5489, 0.4642], ["Si", 0.1313, 0.7116, 0.3376], ["O", 0.1447, 0.3714, 0.8943], ["O", 0.8289, 0.4207, 0.7022], ["Si", 0.5942, 0.1863, 0.2943], ["O", 0.2673, 0.2416, 0.4086], ["O", 0.6127, 0.9094, 0.4498], ["O", 0.5298, 0.0708, 0.3379], ["O", 0.8752, 0.5901, 0.7831], ["N", 0.5998, 0.456, 0.8536], ["O", 0.7056, 0.1207, 0.7933], ["O", 0.795, 0.1744, 0.3929], ["La", 0.7287, 0.8219, 0.5285], ["O", 0.0536, 0.865, 0.7368], ["O", 0.7195, 0.2946, 0.6138], ["O", 0.1096, 0.7018, 0.809], ["O", 0.11, 0.7362, 0.2782], ["O", 0.3438, 0.0515, 0.6803], ["Si", 0.2296, 0.2508, 0.4686], ["O", 0.1026, 0.728, 0.5477], ["O", 0.2001, 0.8413, 0.3719], ["O", 0.971, 0.9999, 0.3778], ["O", 0.1358, 0.6335, 0.457], ["O", 0.9889, 0.6267, 0.3617], ["O", 0.3489, 0.2733, 0.7731], ["La", 0.9838, 0.1948, 0.3819], ["O", 0.4871, 0.1533, 0.5253], ["La", 0.645, 0.9674, 0.3003], ["O", 0.1611, 0.5129, 0.6963], ["O", 0.9907, 0.4808, 0.5377], ["O", 0.1502, 0.4162, 0.602], ["O", 0.8755, 0.111, 0.285], ["O", 0.9298, 0.5064, 0.2378], ["La", 0.6161, 0.1074, 0.4427], ["Si", 0.4106, 0.7219, 0.5631], ["La", 0.9556, 0.9319, 0.8141], ["O", 0.9069, 0.1594, 0.6457], ["Si", 0.9646, 0.653, 0.8342], ["Si", 0.6083, 0.8024, 0.4128], ["N", 0.5026, 0.2538, 0.2947], ["O", 0.3464, 0.6311, 0.8833], ["O", 0.6012, 0.2272, 0.8383], ["La", 0.0267, 0.6112, 0.7181], ["La", 0.964, 0.2405, 0.5354], ["Si", 0.2317, 0.1815, 0.8113], ["O", 0.401, 0.0941, 0.4327], ["La", 0.0675, 0.9926, 0.5642], ["O", 0.9414, 0.9571, 0.6656], ["O", 0.6089, 0.8928, 0.7602], ["O", 0.2607, 0.2401, 0.8692], ["O", 0.9574, 0.768, 0.8595], ["O", 0.0099, 0.3814, 0.3235], ["O", 0.6292, 0.7043, 0.4472], ["O", 0.7406, 0.2896, 0.3085], ["Si", 0.163, 0.477, 0.3217], ["O", 0.7105, 0.9305, 0.656], ["Si", 0.356, 0.0892, 0.4926], ["La", 0.5189, 0.7971, 0.8443], ["O", 0.2777, 0.1692, 0.5011], ["O", 0.7208, 0.8648, 0.3679], ["O", 0.0818, 0.2042, 0.469], ["La", 0.3752, 0.4496, 0.8701], ["N", 0.7084, 0.4985, 0.3324], ["La", 0.4539, 0.6063, 0.2934], ["O", 0.2562, 0.2438, 0.3125], ["La", 0.6765, 0.3521, 0.5305], ["O", 0.7307, 0.6925, 0.594], ["La", 0.1434, 0.5345, 0.8468], ["Si", 0.7048, 0.3616, 0.6657], ["La", 0.3424, 0.2421, 0.2365], ["La", 0.8801, 0.6625, 0.2894], ["O", 0.8561, 0.0651, 0.7375], ["O", 0.3084, 0.4022, 0.4856], ["O", 0.2361, 0.8105, 0.6949], ["O", 0.0972, 0.1638, 0.7899], ["Si", 0.563, 0.0941, 0.8135], ["O", 0.3333, 0.7666, 0.5225], ["Si", 0.1928, 0.5477, 0.6361], ["Si", 0.2519, 0.9138, 0.6511], ["La", 0.8737, 0.2971, 0.2468], ["O", 0.321, 0.8925, 0.6001], ["Si", 0.0049, 0.5127, 0.4744], ["O", 0.8281, 0.8226, 0.7463], ["O", 0.2677, 0.0312, 0.259], ["N", 0.4706, 0.4364, 0.359], ["O", 0.4295, 0.6171, 0.5259], ["La", 0.0299, 0.7786, 0.4464], ["H", 0.214, 0.5372, 0.2351], ["H", 0.9075, 0.0557, 0.2754], ["H", 0.0152, 0.577, 0.2433], ["H", 0.2194, 0.9412, 0.2527], ["H", 0.5749, 0.3646, 0.8449], ["H", 0.1251, 0.2874, 0.8843], ["H", 0.623, 0.5107, 0.8212], ["H", 0.6777, 0.4926, 0.8763]]}, "definitions": "The barrier for holes is the channel's valence edge less the insulator's, and that for electrons is the insulator's conduction edge less the channel's. By our own rule, the glass's valence edge passes over one filled level for every 20 anions, which in oxides usually puts it 0.2 to 0.7 eV under the highest, and with nitrogen can put it further. Its conduction edge passes over up to as many empty levels that are spread over fewer than ten atoms.", "run_times": ["r²SCAN and HSE06 on the channel in our DFT code, 2 runs (3 to 12 atoms): 17 to 235 s each on 16 vCPUs (AMD EPYC, Intel Xeon).", "melt, quench and vibrations of the glass with PET-MAD, 6 runs (101 atoms): 1,865 to 2,825 s each on 4 vCPUs (AMD EPYC).", "r²SCAN relaxation of the glass in our DFT code, 6 runs (101 atoms): 283 to 578 s each on 16 vCPUs (AMD EPYC, Intel Xeon).", "levels of the glass in our DFT code, once with HSE06 and twice with dielectric-dependent PBE0, 6 runs (101 atoms): 199 to 437 s each on 16 vCPUs (AMD EPYC, Intel Xeon).", "melt and quench of the film with PET-MAD, 16 runs (156 atoms): 2,426 to 2,718 s each on 4 vCPUs (AMD EPYC).", "relaxation of the sheet on the film with PET-MAD and D3, 16 runs (192 atoms): 566 to 838 s each on 4 vCPUs (AMD EPYC).", "r²SCAN+rVV10 relaxation of the stack in our DFT code, 16 runs (192 atoms): 123 to 572 s each on 16 vCPUs (AMD EPYC, Intel Xeon)."]}